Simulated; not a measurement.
{"formula": "Ti6Ru5Ir", "space_group": "Immm", "property": "Mössbauer parameters", "of": {"nucleus": "193Ir"}, "method": {"name": "r²SCAN", "program": "dft", "known_error": "These runs use's own PAW data, which differ from the ground state's."}, "notes": ["Spin–orbit coupling is left out, which can move the gradients at and beside Ir. In our tests it moved some heavy elements' by next to nothing, and Bi's in Bi₂Se₃ by over half."], "structure": {"cell": {"a": 4.341, "b": 6.137, "c": 13.02}, "sites": [["Ti", "4g", 0, 0.2465, 0], ["Ti", "8l", 0, 0.2517, 0.3318], ["Ru", "2b", 0, 0.5, 0.5], ["Ru", "4i", 0, 0, 0.167], ["Ru", "4j", 0.5, 0, 0.3343], ["Ir", "2c", 0.5, 0.5, 0]], "relaxed_in": "r²SCAN", "starting_structure": "a calculated one from the Alexandria database"}, "values": {"sites": {"Ir": {"isomer_shift_mm_per_s": 1.5, "quadrupole_splitting_mm_per_s": 0.6, "Vzz_1e21_V_per_m2": 3.85, "asymmetry": 0.14, "Vzz_axis": "along b"}}}, "ground_state": {"method": "r²SCAN", "program": "dft", "energy_above_hull_meV_per_atom": 0, "magnetic_order": "none"}, "notes_on_the_results": {"notes": ["The parameters are for atoms at rest. Velocities are for the γ ray of 73 keV. The splitting has the sign of eQVzz, for the ground level's tabulated quadrupole moment Q of +751 mb (Stone, IAEA, INDC(NDS)-0833, 2021).", "At Ir, a coarser mesh of k-points changes the quadrupole splitting by 0.04 mm/s.", "By Löwdin's projections in the DFT code, Ir's d orbitals hold 7.96 electrons, and dxy + dx²−y² − (dxz + dyz)/2 − dz² is +0.01, with z along the axis of Vzz. These counts move charge from anions to cations, so they compare only between sites with like neighbours, and to about 0.03 electron. A positive imbalance makes Vzz more positive, but uneven p orbitals, which aren't counted, often outweigh it.", "The isomer shift is against Ir metal, from the density at the nucleus by a straight line that is fitted to the measured shifts of 7 sites. So few sites make the known error itself unsure, and five of them are complex ions, which we calculated in salts of our own choice."]}, "run_times": {"this_property": ["r²SCAN single point with electric field gradients (12 atoms, 1,125 k-points): 2.1 min on 4 vCPUs (Intel Xeon).", "r²SCAN single point with electric field gradients on a coarser k-mesh as a check (12 atoms, 540 k-points): 44 s on 4 vCPUs (Intel Xeon).", "r²SCAN single point (12 atoms, 540 k-points): 16 s on 16 vCPUs (AMD EPYC).", "Together these used 15 vCPU-minutes."]}}